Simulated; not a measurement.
{"formula": "Ra2SiSe2S2", "space_group": "P2_1/m", "property": "electric field gradients and quadrupole couplings", "method": {"name": "r²SCAN+rVV10", "program": "dft", "known_error": "In our tests on 74 crystals, 83 quadrupole couplings of various elements lay typically 10% from the measured ones, and within 25% four times in five, though small ones can be far off."}, "notes": ["The gradients are for atoms at rest. Vzz is the tensor's principal value of largest size. A coupling is the size of eQVzz/h, for the isotope's tabulated quadrupole moment Q (Stone, IAEA, INDC(NDS)-0833, 2021). A site's number counts its element's sites in the structure's order.", "We haven't compared a gradient at Ra1 and Ra2 with measurement, so the known error doesn't cover it.", "The values leave out spin–orbit coupling.", "The remaining notes are on the crystal's structure and ground state.", "Nearly all the compounds of Ra from which the hull is built are copies of like elements' compounds, so a missing competing phase is likelier than usual.", "The gap in r²SCAN+rVV10 is typically 20 to 30% too narrow, by our tests."], "caution": "Some of these results are doubtful; see the notes after them.", "structure": {"cell": {"a": 6.96, "b": 6.924, "c": 9.266, "beta": 109.1}, "sites": [["Ra", "2e", 0.2077, 0.25, 0.0399], ["Ra", "2e", 0.2814, 0.25, 0.5752], ["Si", "2e", 0.8077, 0.25, 0.216], ["Se", "2e", 0.5993, 0.25, 0.3617], ["Se", "2e", 0.6516, 0.25, 0.956], ["S", "4f", 0.0009, 0.5046, 0.7279]], "relaxed_in": "r²SCAN+rVV10", "starting_structure": "a guess, made by putting other elements into another crystal's structure, with its cell estimated from like compounds, by learned potentials and a fit to DFT's volumes"}, "values": {"sites": {"Ra1": {"Vzz_1e21_V_per_m2": -12.9, "asymmetry": 0.02}, "Ra2": {"Vzz_1e21_V_per_m2": 11.4, "asymmetry": 0.78}, "Si": {"Vzz_1e21_V_per_m2": -1.2, "asymmetry": 0.89}, "Se1": {"Vzz_1e21_V_per_m2": 25.8, "asymmetry": 0.2}, "Se2": {"Vzz_1e21_V_per_m2": 25.9, "asymmetry": 0.14}, "S": {"Vzz_1e21_V_per_m2": 9.78, "asymmetry": 0.06, "Vzz_axis": "towards a neighbouring Si", "isotope": "33S", "quadrupole_coupling_size_MHz": 16.4, "highest_NQR_line_MHz": 8.21}}}, "ground_state": {"method": "r²SCAN+rVV10", "program": "dft", "energy_above_hull_meV_per_atom": 0, "magnetic_order": "none"}, "notes_on_the_results": {"notes": ["Among the atoms of S, Vzz lies along 2 different directions.", "By Löwdin's projections, S's p orbital along the axis of Vzz holds 1.36 electrons, and the two across it 1.66 each on average. These counts move charge from anions to cations, so they compare only between sites with like neighbours, and to about 0.03 electron. In our tests such counts followed large changes of a gradient, but not always those of about 10%.", "Where the asymmetry is near 1, Vzz's sign and axis say little."]}, "run_times": {"this_property": ["r²SCAN+rVV10 single point with electric field gradients (14 atoms, 96 k-points): 22 s on 16 vCPUs (Intel Xeon).", "r²SCAN+rVV10 single point (14 atoms, 96 k-points): 45 s on 16 vCPUs (Intel Xeon).", "Together these used 18 vCPU-minutes."]}}